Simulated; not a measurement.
{"formula": "TiCuSn", "space_group": "P6_3mc", "property": "phonon-limited electrical resistivity", "method": {"name": "An attempt at harmonic phonons and their coupling to the electrons by linear response in r²SCAN, without spin–orbit coupling, and then at the Boltzmann equation, whose result our own script scales to the converged plasma energy", "program": "dft", "known_error": "In our tests it gave 0.35 to 1.6 times the measured resistivities of 37 compounds, and typically 0.85 times."}, "notes": ["The DFT code relaxed the crystal again in r²SCAN, where its volume is the same. Linear response gave its harmonic phonons and their coupling to the electrons, on a mesh that stands for a supercell 12 Å wide. The electrons' smearing of 0.4 eV, with which the phonons were calculated, can hide a weak charge-density wave. For the sums over the Fermi surface, the phonons and their coupling were interpolated onto a much denser mesh."], "caution": "Some of these results are doubtful; see the notes after them.", "structure": {"cell": {"a": 4.367, "c": 6.098}, "sites": [["Ti", "2a", 0, 0, 0], ["Cu", "2b", "1/3", "2/3", 0.2008], ["Sn", "2b", "1/3", "2/3", 0.7568]], "relaxed_in": "r²SCAN", "starting_structure": "a calculated one from the Materials Project"}, "values": {"resistivity_300K_microohm_cm": null}, "ground_state": {"method": "r²SCAN", "program": "dft", "energy_above_hull_meV_per_atom": 8, "magnetic_order": "antiferromagnetic", "kind_of_order_is_decided_in_this_method": false}, "notes_on_the_results": {"notes": ["No value is given. The ground state has moments, which a run in PBEsol didn't keep, and this calculation is of the crystal without them.", "The run's numbers follow all the same. They may be far off.", "By the Boltzmann equation, phonons give a perfect crystal 45.2 μΩ cm at 300 K, as the inverse of its mean conductivity. It is 112 in the plane of a and b, and 20.6 along c.", "Carriers, in r²SCAN: a plasma energy of 2.60 eV, 0.44 states per eV per atom at the Fermi level, and a root mean square speed of 0.31 × 10⁶ m/s. The plasma energy is a root mean square over directions. It is 1.56 in the plane of a and b, and 3.92 along c.", "Scattering: λ = 0.25, and λ_tr = 0.27 with each collision counted by how much it turns the current. Half of λ_tr comes from phonons under 17.5 meV. The lifetime, by Drude's formula, is 16.0 fs.", "In μΩ cm, the resistivity is 1207 λ_tr over the square of the plasma energy in eV, times 0.95 for how fully 300 K excites the phonons, and times 0.99 for the rest: the current favours the states that scatter least, and the bands change within kT of the Fermi level. With only the temperature and the phonons' excitation changed, as in Ziman's formula, it rises by 0.364% per K at 300 K, and falls to 6.87 μΩ cm at 77 K, where that formula errs high. Half of the resistivity at 77 K comes from phonons under 13.2 meV.", "The mean free path, weighted by the current, is 5.69 nm. A square wire 8 nm wide along c, the best of three directions at right angles, would have 27.1 μΩ cm, if its walls scatter every electron diffusely. Wires in other directions may differ: in our two tests on cubic metals, they gave up to 7% more in NiAl, and about twice as much in ReO₃.", "By Drude's formula, the resistivity is scaled from the plasma energy on the Fermi surface's mesh to the converged one. The mean free path isn't scaled, and its change with the mesh isn't given. With an eighth of the points on the mesh for the Fermi surface, the resistivity comes out within 1%, and the wire's differs by under 1%. The full mesh's density of states is within 3% of the converged one. The phonons' own mesh wasn't refined. At q = (0.5, 0, 0) and q = (0.5, 0, 0.5) in the reciprocal axes of the cell that is given, where a distortion would double the primitive cell, the phonons are merely interpolated, so an instability there could be missed.", "The remaining notes are on the crystal's structure and ground state.", "The magnetic order is undecided, since the lowest states are too close to rank with confidence. Only some starts reach its moments, and DFT often gives such a metal moments that the real one lacks, so this one's may not be real."]}, "run_times": {"this_property": ["r²SCAN single point, 2 runs (6 atoms): 7 s (108 k-points) and 16 s (968 k-points) on 4 vCPUs (Intel Xeon).", "r²SCAN relaxation (6 atoms, 486 k-points, 2 steps): 13 s on 4 vCPUs (Intel Xeon).", "r²SCAN DFPT electron–phonon coupling with its ground state, Boltzmann resistivity and Eliashberg equations (6 atoms, 486 k-points, 18-point q-mesh, 9,216-point fine k- and q-mesh): 9.2 min on 60 vCPUs (Intel Xeon).", "Together these used 9.3 vCPU-hours."]}}